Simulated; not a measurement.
{"formula": "Tl2WCl8", "space_group": "C2/m", "property": "refractive index and optical absorption", "method": {"name": "r²SCAN with spin–orbit coupling, by independent particles, with the shift that would give HSE06's gap without the coupling, and without excitons, local fields or phonons", "program": "dft"}, "notes": ["Optical spectrum by independent particles, in the DFT code with r²SCAN and spin–orbit coupling, on the structure that r²SCAN+rVV10 relaxed, without excitons, local fields or phonons. Each transition is smeared by 0.1 eV, which limits how well an onset is placed.", "The remaining notes are on the crystal's structure and ground state.", "The ground state's two gaps alone don't show whether spin–orbit coupling has inverted the bands."], "caution": "Some of these results are doubtful; see the notes after them.", "structure": {"cell": {"a": 11.86, "b": 9.603, "c": 6.004, "beta": 99.8}, "sites": [["Tl", "4i", 0.3672, 0, 0.2028], ["W", "2a", 0, 0, 0], ["Cl", "4i", 0.1114, 0, 0.3506], ["Cl", "4i", 0.3917, 0, 0.7139], ["Cl", "8j", 0.1176, 0.1674, 0.8868]], "relaxed_in": "r²SCAN+rVV10", "starting_structure": "a calculated one from the Alexandria database"}, "values": {"refractive_index_at_589_nm": null, "onset_of_direct_absorption_at_1_per_μm_eV": null}, "ground_state": {"method": "r²SCAN+rVV10", "program": "dft", "energy_above_hull_meV_per_atom": 93, "magnetic_order": "none"}, "notes_on_the_results": {"notes": ["Since the unshifted direct gap with the coupling is so narrow, none of the figures in these notes is given as a value.", "Every transition is moved up by 0.32 eV, which without the coupling would make the least direct gap 0.42 eV, as in HSE06. The coupling narrows r²SCAN's least direct gap by 0.03 eV, to 0.06 eV, which the shift makes 0.38 eV. It narrows r²SCAN's band gap by 0.04 eV, and the same change turns the 0.39 eV in HSE06 into 0.36 eV.", "Averaged over polarisations, absorption reaches 1 per μm (10⁴ cm⁻¹) at 0.38 eV, which is 0.03 eV above the band gap of 0.36 eV, and 10 per μm at 0.76 eV. At 589 nm (2.10 eV) it is 15 per μm. The value at 589 nm is rough: near that height above the edge, a sum on this k-mesh without the coupling is up to 40% off the converged absorption. The absorption that is given below without the coupling is the converged one.", "Up to 7 eV, the mean ε₂, smoothed by 0.1 eV, has peaks of 7.5 at 0.6 eV, 4.6 at 3.7 eV and 1.8 at 4.9 eV.", "With the ions held, the mean permittivity is 11.05 in the static limit, for a long-wave index of 3.32 and a birefringence of 1.058. At 589 nm the mean refractive index is 2.00 (1.84 along b, 2.03 at 22° from a and 2.19 at 12° from c), with a birefringence of 0.355. That photon's energy lies above the direct gap, so the index there is the real part of a complex one, and can change fast with the wavelength. The mean index rises by 0.0643 from 656 to 486 nm, for an Abbe number of 15.5, which doesn't count, since the crystal absorbs at or near those wavelengths.", "Sunlight (AM1.5G) offers 67.6 mA/cm² above the band gap of 0.36 eV, of which a film 500 nm thick on a mirror, with no reflection at its front, absorbs 67.1. With only the radiative loss of a perfect absorber with that gap, the film's efficiency would be 7.5%.", "Without the coupling, by the same functional and shift, absorption would reach 1 per μm at 0.43 eV, which is 0.04 eV above its band gap of 0.39 eV; at 589 nm the absorption would be 21 per μm and the index 1.98; the film's efficiency would be 9.3%.", "Local fields would lower the index and the absorption most for light polarised perpendicular to its chains. The shift exceeds the unshifted direct gap with the coupling, so the strength of the absorption near the edge is uncertain. With the coupling the unshifted direct gap is under 0.15 eV. In this sum one k-point at so narrow a gap stands for its whole cell of the mesh, or is missed, so the absorption near the edge and the permittivity can be out several times over.", "The remaining notes are on the crystal's structure and ground state.", "In r²SCAN+rVV10, a gap as narrow as this crystal's is often half the real one, or less."], "on_the_method": {"known_error": "Our tests don't cover a spectrum that fails its checks."}}, "run_times": {"this_property": ["r²SCAN single point, 2 runs (11 atoms): 5 s (30 k-points) and 9 s (135 k-points) on 4 vCPUs (AMD EPYC).", "r²SCAN single point with band energies (11 atoms, 64 k-points, bands at 116 k-points): 5 s on 16 vCPUs (AMD EPYC).", "r²SCAN single point with band energies (11 atoms, 64 k-points, bands at 19 k-points): 7 s on 4 vCPUs (AMD EPYC).", "HSE06 single point with band energies, 2 runs (11 atoms, 54 k-points, bands at 5 k-points): 14 s each on 16 vCPUs (AMD EPYC).", "HSE06 single point (11 atoms, 54 k-points): 9 s on 16 vCPUs (AMD EPYC).", "r²SCAN+SOC single point with band energies (11 atoms, 48 k-points, with a search for the band edges over many further k-points): 12 s on 16 vCPUs (Intel Xeon).", "r²SCAN+SOC ground state and band symmetries (11 atoms, 96 k-points): 40 s on 16 vCPUs (AMD EPYC).", "r²SCAN+SOC single point with independent-particle optics (11 atoms, 126 k-points, 1,008-point k-mesh for the optics, 226 bands): 3.4 min on 16 vCPUs (AMD EPYC).", "r²SCAN single point with independent-particle optics (11 atoms, 126 k-points, 1,008-point k-mesh for the optics, 113 bands): 51 s on 16 vCPUs (Intel Xeon).", "r²SCAN single point with independent-particle optics (11 atoms, 105 k-points, 113 bands, k·p interpolation between the k-points): 32 s on 4 vCPUs (AMD EPYC).", "Together these used 96 vCPU-minutes."]}}